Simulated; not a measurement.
{"formula": "La2Cu5Ga3", "space_group": "Ibam", "property": "electric field gradients and quadrupole couplings", "method": {"name": "r²SCAN", "program": "dft", "known_error": "In our tests on 74 crystals, 83 quadrupole couplings of various elements lay typically 10% from the measured ones, and within 25% four times in five, though small ones can be far off."}, "notes": ["The gradients are for atoms at rest. Vzz is the tensor's principal value of largest size. A coupling is the size of eQVzz/h, for the isotope's tabulated quadrupole moment Q (Stone, IAEA, INDC(NDS)-0833, 2021). A site's number counts its element's sites in the structure's order."], "caution": "Some of these results are doubtful; see the notes after them.", "structure": {"cell": {"a": 9.714, "b": 11.992, "c": 6.187}, "sites": [["La", "8j", 0.2406, 0.1259, 0], ["Cu", "4a", 0, 0, 0.25], ["Cu", "8g", 0, 0.2618, 0.25], ["Cu", "8j", 0.1321, 0.3812, 0], ["Ga", "4b", 0.5, 0, 0.25], ["Ga", "8j", 0.1175, 0.8703, 0]], "relaxed_in": "r²SCAN", "starting_structure": "a calculated one from the Alexandria database"}, "values": {"sites": {"La": {"Vzz_1e21_V_per_m2": 3.62, "asymmetry": 0.48, "isotope": "139La", "quadrupole_coupling_size_MHz": 18.0, "highest_NQR_line_MHz": 3.77}, "Cu1": {"Vzz_1e21_V_per_m2": 1.43, "asymmetry": 0.35, "Vzz_axis": "along a", "isotope": "63Cu", "quadrupole_coupling_size_MHz": 7.59, "highest_NQR_line_MHz": 3.87}, "Cu2": {"Vzz_1e21_V_per_m2": 2.62, "asymmetry": 0.17, "Vzz_axis": "at 55° to its shortest bond (to Cu)", "isotope": "63Cu", "quadrupole_coupling_size_MHz": 14.0, "highest_NQR_line_MHz": 7.01}, "Cu3": {"Vzz_1e21_V_per_m2": 1.76, "asymmetry": 0.2, "Vzz_axis": "at 79° to its shortest bond (to Ga)", "isotope": "63Cu", "quadrupole_coupling_size_MHz": 9.37, "highest_NQR_line_MHz": 4.72}, "Ga1": {"Vzz_1e21_V_per_m2": -3.3, "asymmetry": 0.73, "isotope": "69Ga", "quadrupole_coupling_size_MHz": 13.6, "highest_NQR_line_MHz": 7.4}, "Ga2": {"Vzz_1e21_V_per_m2": -0.45, "asymmetry": 0.67, "isotope": "69Ga", "quadrupole_coupling_size_MHz": 1.86, "highest_NQR_line_MHz": 0.996}}}, "ground_state": {"method": "r²SCAN", "program": "dft", "energy_above_hull_meV_per_atom": 50, "magnetic_order": "none"}, "notes_on_the_results": {"notes": ["By Löwdin's projections, Cu1's d orbitals hold 9.69 electrons, and dxy + dx²−y² − (dxz + dyz)/2 − dz² is 0.00, with z along the axis of Vzz; Cu2's d orbitals hold 9.72 electrons, and dxy + dx²−y² − (dxz + dyz)/2 − dz² is −0.01, with z along the axis of Vzz; Cu3's d orbitals hold 9.70 electrons, and dxy + dx²−y² − (dxz + dyz)/2 − dz² is 0.00, with z along the axis of Vzz. These counts move charge from anions to cations, so they compare only between sites with like neighbours, and to about 0.03 electron. A positive imbalance makes Vzz more positive, but uneven p orbitals, which aren't counted, often outweigh it.", "At La, Ga1 and Ga2, a coarser mesh of k-points may change the gradient by up to a quarter, or by 0.04 × 10²¹ V/m² where it is small."]}, "run_times": {"this_property": ["r²SCAN single point with electric field gradients, 2 runs (20 atoms): 31 s (288 k-points) and 61 s (576 k-points) on 16 vCPUs (Intel Xeon).", "r²SCAN single point (20 atoms, 288 k-points): 44 s on 16 vCPUs (Intel Xeon).", "Together these used 36 vCPU-minutes."]}}